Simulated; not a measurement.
{"formula": "K2ReH9", "space_group": "P-62m", "property": "refractive index and optical absorption", "method": {"name": "r²SCAN by independent particles, moved to HSE06's gap, without excitons, local fields, phonons or spin–orbit coupling", "program": "dft", "known_error": "In our tests on 54 crystals with direct gaps over 1.2 eV, it missed the refractive index measured below the gap by 3% on average, while Abbe numbers were about a quarter too high, and absorption near the edge was often only half the measured."}, "notes": ["If p, d or f levels of Re form a band edge, spin–orbit coupling mixes them, which can brighten a weak or forbidden transition, though not one that parity forbids.", "The onsets share the error of HSE06's gap. In our tests on 19 crystals other than halides to which it gave over 6 eV, HSE06 missed the measured gap, mostly an edge of absorption, by 0.65 eV on average, and was usually too narrow.", "The remaining notes are on the crystal's structure and ground state.", "The gap in r²SCAN is typically 20 to 30% too narrow, by our tests.", "With spin–orbit coupling a gap in r²SCAN is usually too narrow, so it needn't be nearer the real one than the gap without."], "caution": "Some of these results are doubtful; see the notes after them.", "values": {"refractive_index_at_long_wavelengths": 1.71, "electronic_permittivity": 2.92, "refractive_index_at_589_nm": 1.74, "refractive_index_at_589_nm_by_polarisation": {"across c": 1.74, "along c": 1.73}, "birefringence_at_long_wavelengths": 0.006, "birefringence_at_589_nm": 0.006, "abbe_number": 40, "onset_of_direct_absorption_at_1_per_μm_eV": 6.54, "onset_above_band_gap_eV": 0.09, "onset_of_direct_absorption_at_10_per_μm_eV": 6.66, "direct_absorption_at_589_nm_per_μm": 0, "efficiency_of_an_ideal_solar_cell_0.5_μm_thick_by_direct_absorption_percent": 0.0}, "structure": {"cell": {"a": 9.508, "c": 5.516}, "sites": [["K", "3f", 0.408, 0, 0], ["K", "3g", 0.7372, 0, 0.5], ["Re", "1a", 0, 0, 0], ["Re", "2d", "1/3", "2/3", 0.5], ["H", "3f", 0.8241, 0, 0], ["H", "6i", 0.1271, 0, 0.2155], ["H", "6k", 0.1435, 0.51, 0.5], ["H", "12l", 0.2228, 0.6909, 0.2786]], "relaxed_in": "r²SCAN", "starting_structure": "a measured one from the Crystallography Open Database"}, "ground_state": {"method": "r²SCAN", "program": "dft", "energy_above_hull_meV_per_atom": 0, "magnetic_order": "none"}, "notes_on_the_results": {"notes": ["Every transition is moved up by 0.77 eV, which makes the least direct gap 6.52 eV, as in HSE06. The band gap in HSE06 is 6.45 eV, and without phonons nothing is absorbed between the two.", "The transition across r²SCAN's least direct gap, at H, is forbidden or nearly so: its Kane energy 2|p|²/m is under 0.01 eV. The first transition at that point whose mean Kane energy is 1 eV or more lies 0.26 eV higher.", "The polarisations' onsets lie close together: their spread, from where one reaches 1 per μm to where all do, is 0.03 eV.", "Up to 14 eV, the mean ε₂, smoothed, has peaks of 5.5 at 8.5 eV and 3.7 at 11.2 eV.", "Spin–orbit coupling, which is left out, narrows the least direct gap by 0.11 eV, and may move the onsets by as much."]}, "run_times": {"this_property": ["HSE06 single point with band energies (36 atoms, 16 k-points, bands at 2 k-points): 27 s on 16 vCPUs (AMD EPYC).", "r²SCAN single point with independent-particle optics, 2 runs (36 atoms, 45 k-points): 33 s (1 k-point for the optics, 84 empty bands) and 10 min (119 empty bands) on 4 vCPUs (AMD EPYC).", "Together these used 49 vCPU-minutes."]}}